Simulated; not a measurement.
{"formula": "LiGeSe2", "space_group": "P-1", "property": "point defect", "of": {"defect": "Se vacancy", "site": ["Se", "2i", 0.2438, 0.0181, 0.7482]}, "method": {"name": "HSE06 supercell at one k-point, with the atoms held where r²SCAN left them after a search in PBEsol, and corrected for its size", "program": "VASP 6.6.1, with our DFT code for the band gap and the permittivities, and pydefect 0.10.1 for the correction", "known_error": "Seven anion vacancies' levels were 0.5 eV from measured ones on average."}, "notes": ["Only the nearest neighbours are listed, so longer bonds may be left out.", "The remaining notes are on the crystal's structure and ground state.", "The gap in r²SCAN is typically 20 to 30% too narrow, by our tests."], "structure": {"cell": {"a": 6.873, "b": 8.739, "c": 10.722, "alpha": 74.21, "beta": 76.09, "gamma": 68.93}, "sites": [["Li", "1a", 0, 0, 0], ["Li", "1f", 0.5, 0, 0.5], ["Li", "2i", 0.0093, 0.3525, 0.6913], ["Li", "2i", 0.4697, 0.3136, 0.176], ["Ge", "2i", 0.0405, 0.0275, 0.2948], ["Ge", "2i", 0.0521, 0.742, 0.5962], ["Ge", "2i", 0.0674, 0.616, 0.947], ["Se", "2i", 0.231, 0.3289, 0.4197], ["Se", "2i", 0.2391, 0.1417, 0.0957], ["Se", "2i", 0.2438, 0.0181, 0.7482], ["Se", "2i", 0.2605, 0.6643, 0.0712], ["Se", "2i", 0.2735, 0.5305, 0.7441], ["Se", "2i", 0.2945, 0.7849, 0.3965]], "relaxed_in": "r²SCAN", "starting_structure": "a measured one from the Crystallography Open Database"}, "values": {"host_band_gap_eV": 2.06, "stable_charges": null, "transition_levels": [{"charges": "+2/0", "above_valence_band_eV": null, "below_conduction_band_eV": null}]}, "ground_state": {"method": "r²SCAN", "program": "our DFT code", "energy_above_hull_meV_per_atom": 0, "magnetic_order": "none"}, "notes_on_the_results": {"notes": ["Charges from +2 to −2 were calculated, in a supercell of 72 atoms whose images lie 11.8 Å apart. There, at one mean-value k-point, away from Γ, VASP relaxed 18 defect structures with PBEsol, and then, with r²SCAN, the best at each charge that the defect held. A relaxation stops, often at its first step in the second functional, once it is predicted to gain under 4 meV more in the first or 8 meV in the second, and that gain is counted. One that runs out of steps may have up to 50 meV left. The size correction (after Kumagai and Oba) uses a static permittivity of 11 to 22 by axis. Of three sites it is on the one that is lowest at a charge of 0, by 0.03 and 0.84 eV in PBEsol. Its other charges were started only there, and on another site its levels may differ. Of the six sites that Se has, only three were calculated.", "VASP then ran HSE06 on four of the defect's structures and on the perfect cell, with the atoms held. Those are the states that were stable in r²SCAN or might become so, and the hybrid hasn't tested any other charge. The valence-band top is the perfect cell's highest level, moved by r²SCAN's step from its k-point to the true top, and the gap of 2.1 eV is HSE06's by our DFT code.", "The study in r²SCAN has these doubts. At a charge of +2, but for the move of the valence-band top to HSE06's, holes are bound hardly more deeply than in the perfect crystal, if at all, and may lie on the host. So that charge isn't counted. A separate search, for the crystal's doping limits, found this defect lower, with a formation energy at the valence-band top of 3.92 eV at a charge of −2, though perhaps on another site. So a stable charge or a level may be missing or wrong here. Whether a charge more positive than 0 is stable isn't known, since that turns on an energy that this method can't give. The hybrid ran only on its structures, so a level beside a charge of +2 isn't settled here either.", "As the Fermi level rises through the gap, the defect's charge seems to go from +2 to 0. (+2/0) isn't settled, and came out 0.46 eV above the valence-band top and 1.60 eV below the conduction-band bottom. It takes more than one electron at once (negative U), and there the charge +1 lies 0.12 eV higher. No negative state was found to be stable in the gap (though the crossing (0/−2) lies only 0.09 eV inside the conduction band).", "Counting from the valence-band top, the study from r²SCAN's energies, in the same gap, has (+2/0) at 0.38 eV. Not all of that study's levels are settled.", "At a charge of 0, its nearest Ge (at first 2.30 Å away) moves about 0.4 Å inwards, and its nearest Li (at first 2.76 Å away) moves about 0.25 Å outwards. At a charge of +2, one Ge atom nearby moves 1.2 Å away from the site, and then has 3 Se at 2.33 to 2.50 Å and 1 Ge at 2.35 Å."]}, "run_times": {"this_property": ["Our DFT code, r²SCAN single point (24 atoms, 18 k-points): 18 s on 4 vCPUs (AMD EPYC).", "Our DFT code, HSE06 single point with band energies (24 atoms, 18 k-points, bands at 4 k-points): 3.5 min on 32 vCPUs (AMD EPYC).", "Our DFT code, r²SCAN single point with band energies (24 atoms, 48 k-points, bands at 4 k-points): 17 s on 16 vCPUs (AMD EPYC).", "Our DFT code, r²SCAN DFPT Γ-point phonons, permittivity and Born charges with their ground state (24 atoms, 30 k-points, further k-points of its own for the field's response): 5.2 min on 16 vCPUs (AMD EPYC).", "Our DFT code, r²SCAN DFPT Γ-point phonons with their ground state (24 atoms, 120 k-points): 8.8 min on 16 vCPUs (AMD EPYC).", "pydefect, finite-size charge corrections, 18 runs: 2 to 4 s each on 4 vCPUs, summing to 52 s.", "Its runs, timed or not, include those on the perfect crystal, and the semilocal search for the defect's structures."]}}